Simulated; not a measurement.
{"formula": "ScCo2Ga", "space_group": "P4/mmm", "property": "magnetic ordering temperature, exchange couplings and magnons", "method": {"name": "r²SCAN linear response, with a classical Monte Carlo", "program": "The DFT code and UppASD 6.0.2"}, "notes": ["The spins are turned slightly, with all the electrons free to relax, and the energy is mapped on E = −Σ J e·e over pairs of unit vectors, so a positive J favours parallel spins.", "The Curie–Weiss temperature is much rougher than an ordering temperature, and can have the wrong sign where couplings compete.", "A coupling's neighbours are the number of such pairs that an atom of its first site has, on average.", "The remaining notes are on the crystal's structure and ground state.", "r²SCAN puts the magnetic metals Cr, Fe and Co too low in energy beside many of their compounds, so one that has been made can seem unstable, most of all where that element is among its competing phases.", "r²SCAN can give a metal moments that are too large, or that the real one lacks, and can choose the wrong order."], "caution": "Some of these results are doubtful; see the notes after them.", "structure": {"cell": {"a": 4.129, "c": 3.155}, "sites": [["Sc", "1a", 0, 0, 0], ["Co", "2e", 0, 0.5, 0.5], ["Ga", "1c", 0.5, 0.5, 0]], "relaxed_in": "r²SCAN", "starting_structure": "a calculated one from the Open Quantum Materials Database"}, "values": {"neel_temperature_K": 811, "mean_field_temperature_K": 985, "curie_weiss_temperature_K": -38, "model_keeps_the_order": true, "magnon_bandwidth_meV": 1020, "fastest_magnon_speed_km_per_s": 170, "slowest_magnon_speed_km_per_s": 140, "mean_spins_with_what_they_induce_μB": {"Co": 0.79}, "chief_couplings": [{"pair": "Co–Co", "distance_Å": 2.92, "neighbours": 4, "spins": "parallel", "J_meV": 31.9}, {"pair": "Co–Co", "distance_Å": 3.16, "neighbours": 2, "spins": "opposed", "J_meV": 0.31}, {"pair": "Co–Co", "distance_Å": 4.13, "neighbours": 2, "spins": "parallel", "J_meV": -11.0}, {"pair": "Co–Co", "distance_Å": 4.13, "neighbours": 2, "spins": "parallel", "J_meV": -3.7}, {"pair": "Co–Co", "distance_Å": 4.3, "neighbours": 8, "spins": "opposed", "J_meV": -16.7}, {"pair": "Co–Co", "distance_Å": 5.2, "neighbours": 4, "spins": "opposed", "J_meV": -2.2}, {"pair": "Co–Co", "distance_Å": 5.2, "neighbours": 4, "spins": "opposed", "J_meV": 1.5}, {"pair": "Co–Co", "distance_Å": 5.84, "neighbours": 4, "spins": "parallel", "J_meV": 5.9}, {"pair": "Co–Co", "distance_Å": 6.31, "neighbours": 2, "spins": "parallel", "J_meV": 3.4}, {"pair": "Co–Co", "distance_Å": 7.54, "neighbours": 4, "spins": "parallel", "J_meV": -1.8}, {"pair": "Co–Co", "distance_Å": 7.54, "neighbours": 4, "spins": "parallel", "J_meV": -1.2}]}, "ground_state": {"method": "r²SCAN", "program": "dft", "energy_above_hull_meV_per_atom": 104, "magnetic_order": "antiferromagnetic"}, "notes_on_the_results": {"notes": ["The state that began with all its spins parallel has moments of quite other sizes, and lies 42 meV per spin above this order in r²SCAN, which is far less than in the model. So its spins don't follow the model, and none of these values can be relied on.", "In this calculation it is a metal.", "All of one atom's couplings add up to: Co +255 meV. In such a sum each counts as positive where it favours this order. The model fades them out between 12 and 24 Å, and each sum is of the faded ones, though the chief couplings are given whole. In the model, parallel spins lie 132 meV per spin above this order, with the structure held.", "In the model this order is stable against every small turn, so no spiral, canting or other order lies lower.", "Moments this small change their size as they turn, which the model leaves out, so the temperatures may be wrong by a factor of two or more.", "The magnons are from linear spin-wave theory without anisotropy. The higher magnons would be broadened by the electrons' spin flips. The model holds these small moments at a fixed size, so its magnons may be far off.", "The response is on a k-mesh of 864 points, with a smearing of 0.1 eV.", "A metal's distant couplings converge slowly. In our test on 142 metals of up to 16 atoms, by the force theorem, a k-mesh 1.5 times as fine, with the couplings faded out by 36 Å, changed the mean-field temperature by a median 1%. It changed those stiffnesses and magnon speeds that we would give as values by a median 3%, and one in ten by over 14%, and it reversed the order's stability against small turns in 9 of the metals."]}, "run_times": {"this_property": ["r²SCAN single point (8 atoms, 150 k-points, spin-polarised, light settings): 13 s on 4 vCPUs (Intel Xeon).", "r²SCAN single point with exchange couplings (8 atoms, 864 k-points, spin-polarised): 11 min on 8 vCPUs (Intel Xeon).", "UppASD, classical Heisenberg Monte Carlo temperature scan with the model's ground state and spin waves (4 spins and 4,292 couplings per cell, supercells of some thousands of spins): 8.1 min on 4 vCPUs (AMD EPYC).", "Together these used 2.1 vCPU-hours."]}}